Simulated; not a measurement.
{"formula": "K2PtCl4", "space_group": "P4/mmm", "property": "Bader charges", "method": {"name": "r²SCAN+rVV10, with Bader's analysis of the density", "program": "our DFT code", "known_error": "In our tests on over 100 crystals, our DFT code's and VASP's mean charges of an element differed by 0.01 e in the median, and by about 0.3 e at most, in perchlorates, where our DFT code's match a calculation with all the electrons."}, "notes": ["A Bader charge is not an oxidation state: in a salt it's usually smaller, and in an alloy it also counts how the atoms share the space.", "Our own script averages the atoms' charges, and gives any maximum of the density on a bond between two like atoms of a non-metal or metalloid to those atoms.", "The values leave out spin–orbit coupling.", "The remaining notes are on the crystal's structure and ground state.", "In our tests on compounds of Rh, Ir, Pd, Pt or Au with oxygen or a halogen, the gap in r²SCAN+rVV10 was typically 30 to 50% narrower than HSE06's, which may itself be too wide.", "With spin–orbit coupling a gap in r²SCAN+rVV10 is usually too narrow, so it needn't be nearer the real one than the gap without."], "structure": {"cell": {"a": 6.958, "c": 4.045}, "sites": [["K", "2e", 0, 0.5, 0.5], ["Pt", "1a", 0, 0, 0], ["Cl", "4j", 0.2351, 0.2351, 0]], "relaxed_in": "r²SCAN+rVV10", "starting_structure": "a measured one from the Crystallography Open Database"}, "values": {"mean_charges_e": {"K": 0.86, "Pt": 0.56, "Cl": -0.57}, "mean_basin_volumes_Å3": {"K": 20.2, "Pt": 23.6, "Cl": 29.9}}, "ground_state": {"method": "r²SCAN+rVV10", "program": "our DFT code", "energy_above_hull_meV_per_atom": 16, "magnetic_order": "none"}, "notes_on_the_results": {"notes": ["The basins leave out 6% of the cell, where the density is under 0.001 electrons per bohr³."]}, "run_times": {"this_property": ["Our DFT code, r²SCAN+rVV10 single point with Bader charges (7 atoms, 192 k-points): 12 s on 4 vCPUs (AMD EPYC)."]}}